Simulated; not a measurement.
{"formula": "KNaSrBr4", "space_group": "Imma", "property": "relaxed structure and formation energy", "method": {"name": "r²SCAN+rVV10", "program": "dft"}, "notes": ["A learned potential took the relaxation's first steps, and DFT finished it. No distortion of lower symmetry was looked for, except any that an order of spins or orbitals brings, so the crystal may be unstable against one.", "The hull is built from a list of measured and predicted phases of these elements, in the same method. Most of those were relaxed by a learned potential and then loosely by DFT, which in a few left the potential's cell as it was.", "A label such as Br1 counts that element's sites, in the structure's order.", "The formation energy is relative to bcc K, bcc Na, fcc Sr (ferromagnetic in r²SCAN+rVV10, unlike the real metal; the moments lower that metal by about 8 meV per Sr atom) and solid Br₂.", "Our list of phases has no other structure of this formula, so none was compared.", "The gap of a halide in r²SCAN+rVV10 is typically 25 to 35% too narrow, by our tests."], "caution": "Some of these results are doubtful; see the notes after them.", "values": {"formation_energy_eV_per_atom": -2.072, "energy_above_hull_meV_per_atom": 58, "cohesive_energy_eV_per_atom": 3.49, "band_gap_eV": 4.61, "gap_is_direct": true, "least_direct_gap_eV": 4.61, "density_g_per_cm3": 3.28, "volume_Å3_per_atom": 33.99, "magnetic_order": "none", "dimensions_of_bonding": 3, "is_polar": false, "nearest_neighbours_Å": {"Na–Br": 2.91, "Sr–Br": 2.99, "K–Br": 3.14}, "neighbours": {"K": "6 Br (2 at 3.14, 2 at 3.19 and 2 at 3.43 Å)", "Na": "6 Br (2 at 2.91 and 4 at 3.13 Å) [NaBr₆ octahedron, angles 72 to 108°]", "Sr": "6 Br (2 at 2.99 and 4 at 3.07 Å) [SrBr₆ octahedron, angles 76 to 104°]", "Br1": "1 Sr at 2.99 Å, 2 Na at 3.13 Å and 2 K at 3.19 and 3.43 Å", "Br2": "1 Na at 2.91 Å, 2 Sr at 3.07 Å and 1 K at 3.14 Å"}, "lowest_mixture_of_other_formulas": [{"formula": "KSr2Br5", "space_group": "P2_1/c", "share_of_atoms": 0.571, "formation_energy_eV_per_atom": -2.334, "structure_is_from": "the Materials Project"}, {"formula": "NaBr", "space_group": "Fm-3m", "share_of_atoms": 0.286, "formation_energy_eV_per_atom": -1.8, "structure_is_from": "the Materials Project"}, {"formula": "KBr", "space_group": "Fm-3m", "share_of_atoms": 0.143, "formation_energy_eV_per_atom": -1.979, "structure_is_from": "the Materials Project"}], "energy_above_that_mixture_meV_per_atom": 58}, "structure": {"cell": {"a": 9.976, "b": 9.587, "c": 9.95}, "sites": [["K", "4e", 0, 0.25, 0.5865], ["Na", "4c", 0.25, 0.25, 0.25], ["Sr", "4a", 0, 0, 0], ["Br", "8h", 0, 0.0586, 0.2949], ["Br", "8i", 0.1892, 0.25, -0.0356]], "relaxed_in": "r²SCAN+rVV10", "before_relaxation": {"source": "a calculated one from the Alexandria database", "space_group": "Imma", "cell": {"a": 9.024, "b": 9.296, "c": 13.312}, "sites": [["K", "4e", 0, 0.25, 0.6396], ["Na", "4c", 0.25, 0.25, 0.25], ["Sr", "4a", 0, 0, 0], ["Br", "8h", 0, 0.032, 0.2284], ["Br", "8i", 0.2258, 0.25, 0.0112]]}}, "notes_on_the_results": {"notes": ["The crystal's relaxation moved far from the starting structure.", "Through its 6 Br, Na shares edges with 2 Na and 4 Sr. Through its 6 Br, Sr shares edges with 4 Na and 2 Sr. That count leaves out K.", "No moments survive from a start with parallel spins.", "The band gap is direct, at Γ."], "on_the_method": {"known_error": "On compounds with a large volume per atom in our tests, it missed measured formation enthalpies by 0.06 eV per atom and volumes by 1.7% on average. Its competing phases and elements may have used any of our builds. Put on one zero, their energies agreed within 0.13 meV per atom in nine of ten, but about one magnetic run in fifty ended in another state."}}, "run_times": {"relaxation_and_ground_state": ["The learned potential PET-MAD, first guess at the structure, which DFT may not use (14 atoms): 12 s on 4 vCPUs (AMD EPYC).", "r²SCAN+rVV10 single point (14 atoms, 16 k-points, spin-polarised): 24 s on 4 vCPUs (Intel Xeon).", "r²SCAN+rVV10 single point (14 atoms, 96 k-points): 13 s on 16 vCPUs (Intel Xeon).", "r²SCAN+rVV10 relaxation, 2 runs (14 atoms): 6 s (3×3×3 k-mesh, 2 steps) and 16 s (16 k-points, 13 steps) on 16 vCPUs (Intel Xeon).", "r²SCAN+rVV10 single point with band energies (14 atoms, 3×3×3 k-mesh, bands at 43 k-points): 8 s on 16 vCPUs (Intel Xeon).", "r²SCAN+rVV10 single point with band energies (14 atoms, 3×3×3 k-mesh, bands at 4 k-points): 16 s on 4 vCPUs (Intel Xeon).", "Together these used 15 vCPU-minutes."]}}